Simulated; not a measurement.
{"formula": "FeNi9Ga2", "space_group": "P4/mmm", "property": "magnetocrystalline anisotropy and orbital moments", "method": {"name": "r²SCAN with spin–orbit coupling, in the projected form, by second variation, summed by tetrahedra", "program": "dft", "known_error": "On 20 ferromagnetic metals in our tests, given their measured structures and orders, it had the measured easy direction for 16 and the anisotropy constant within a factor of two for 10, but another order can reverse its sign. r²SCAN has no unique form for spins that can tilt. On 60 random magnets with small cells, in the DFT code but with smearing, older PAW data and coarser k-meshes, the spin–orbit part in its multicollinear form, which we trust less, differed from the projected form's by a median of 21%, and had the other sign for 6. In the projected form, second variation came within 10% of self-consistent runs for 56 of the 58 of those that had both."}, "notes": ["The anisotropy is for 0 K, and includes the dipolar energy. We haven't tested the orbital moments against measurements.", "An element's sites are numbered as they come in the structure.", "The remaining notes are on the crystal's structure and ground state.", "r²SCAN can give a metal moments that are too large, or that the real one lacks, and can choose the wrong order."], "values": {"anisotropy_constant_MJ_per_m3": -0.19, "anisotropy_energy_meV_per_magnetic_atom": -0.026, "easy_plane_at_right_angles_to": "c", "direction_is_clear_of_the_k_point_error": true, "field_that_turns_it_out_of_the_plane_T": 0.73, "spin_magnetisation_T": 0.65, "orbital_moments_μB": {"spins along c": {"Fe": 0.05, "Ni1": 0.042, "Ni2": 0.021, "Ni3": 0.019, "Ni4": 0.036}, "spins along a": {"Fe": 0.048, "Ni1": 0.039, "Ni2": 0.02, "Ni3": 0.026, "Ni4": 0.034}}}, "structure": {"cell": {"a": 3.534, "c": 10.573}, "sites": [["Fe", "1a", 0, 0, 0], ["Ni", "1c", 0.5, 0.5, 0], ["Ni", "2e", 0, 0.5, 0.5], ["Ni", "2h", 0.5, 0.5, 0.3327], ["Ni", "4i", 0, 0.5, 0.1633], ["Ga", "2g", 0, 0, 0.3329]], "relaxed_in": "r²SCAN", "starting_structure": "a calculated one from the Materials Project"}, "ground_state": {"method": "r²SCAN", "program": "dft", "energy_above_hull_meV_per_atom": 0, "magnetic_order": "ferromagnetic"}, "notes_on_the_results": {"notes": ["Spin–orbit coupling is added to the collinear state by second variation. In r²SCAN the spin moments within atomic spheres are Fe 3.20, Ni1 0.76, Ni2 0.36, Ni3 0.41, Ni4 0.65, Ga −0.03 μB. The magnetic atoms are taken to be those of Fe, Ni1 and Ni4.", "The spins lie in the plane at right angles to c. Along c they cost 0.0258 meV per magnetic atom more, so K = −0.188 MJ/m³, to within about 0.029 from the k-points and how they are summed.", "In meV per magnetic atom, the energy along a less that along c is made of −0.0089 from spin–orbit coupling in second variation with smearing, −0.0027 from removing the smearing and −0.0142 from the dipolar fields between the atoms (without a sample's shape). Half the change in each element's spin–orbit energy is Fe +0.0081, Ni −0.0166, Ga −0.0001. That splits what two elements cause together equally between them, and would add up to the first part if second order were exact.", "Orbital moments are means over a site's atoms, projected on orthogonalised (Löwdin) atomic orbitals, in second variation, and positive where parallel to the atom's spin.", "As a magnet it has no easy axis, and so no magnetic hardness.", "The dipolar part is summed over the spin density of the run without spin–orbit coupling. It leaves out each atom's field on itself, taking an atom to be all the points that lie nearest to it. With touching spheres as the atoms, it would be −0.0141 meV per magnetic atom, in place of −0.0142.", "In its projected form, r²SCAN sees the spin density only along the direction that is being tested, so a tilt of the spins away from that direction has no exchange field.", "The finest k-mesh has 2,304 points. The directions' energies are summed on it by tetrahedra, which have no smearing but converge more slowly with the k-mesh. The density, the spin and orbital moments and the elements' shares have a Gaussian smearing of 0.1 eV. The PAW data and the cutoff, of 561 eV, are the defaults of the DFT code."]}, "run_times": {"this_property": ["r²SCAN single point (12 atoms, 288 k-points, spin-polarised): 50 s on 4 vCPUs (Intel Xeon).", "NumPy and SciPy, dipolar sum over the spin density: 10 s on 4 vCPUs (Intel Xeon).", "r²SCAN single point with force-theorem magnetic anisotropy, continued from the converged state (12 atoms, 288 k-points, 2,304-point k-mesh for the non-self-consistent bands, spin-polarised): 8.0 min on 4 vCPUs (Intel Xeon).", "Together these used 36 vCPU-minutes."]}}